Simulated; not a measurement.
{"formula": "YCoGa3", "space_group": "Pnma", "property": "Bader charges", "method": {"name": "r²SCAN, with Bader's analysis of the density", "program": "our DFT code", "known_error": "In our tests on over 100 crystals, our DFT code's and VASP's mean charges of an element differed by 0.01 e in the median, and by about 0.3 e at most, in perchlorates, where our DFT code's match a calculation with all the electrons."}, "notes": ["Sites are numbered by element in the order of the structure's list, and are given only where an element's atoms differ by 0.05 e or more.", "A Bader charge is not an oxidation state: in a salt it's usually smaller, and in an alloy it also counts how the atoms share the space.", "Our own script averages the atoms' charges, and gives any maximum of the density on a bond between two like atoms of a non-metal or metalloid to those atoms.", "Electrons between the atoms, as in an electride, count as an atom's unless the density has a maximum there.", "The remaining notes are on the crystal's structure and ground state.", "r²SCAN puts the magnetic metals Cr, Fe and Co too low in energy beside many of their compounds, so one that has been made can seem unstable, most of all where that element is among its competing phases."], "caution": "The crystal's structure or ground state is in some doubt; see the notes after the results.", "structure": {"cell": {"a": 8.134, "b": 4.051, "c": 10.381}, "sites": [["Y", "4c", 0.1977, 0.25, 0.016], ["Co", "4c", 0.1064, 0.25, 0.3523], ["Ga", "4c", 0.0538, 0.25, 0.5838], ["Ga", "4c", 0.3562, 0.25, 0.7204], ["Ga", "4c", 0.3854, 0.25, 0.2917]], "relaxed_in": "r²SCAN", "starting_structure": "a calculated one from the Alexandria database"}, "values": {"mean_charges_e": {"Y": 1.59, "Co": -0.69, "Ga": -0.3}, "charges_of_unlike_sites_e": {"Ga1": -0.2, "Ga2": -0.4, "Ga3": -0.31}, "mean_basin_volumes_Å3": {"Y": 16.3, "Co": 14.6, "Ga": 18.2}}, "ground_state": {"method": "r²SCAN", "program": "our DFT code", "energy_above_hull_meV_per_atom": 35, "magnetic_order": "antiferromagnetic"}, "notes_on_the_results": {"notes": ["The remaining notes are on the crystal's structure and ground state.", "Only some starts reach its moments, and DFT often gives such a metal moments that the real one lacks, so this one's may not be real."]}, "run_times": {"this_property": ["Our DFT code, r²SCAN single point with Bader charges (40 atoms, 144 k-points, spin-polarised): 4.6 min on 16 vCPUs (AMD EPYC)."]}}